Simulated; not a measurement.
{"formula": "Rb3La2PrTe6", "space_group": "C2/m", "property": "refractive index and optical absorption", "method": {"name": "r²SCAN+rVV10 by independent particles, moved to HSE06's gap, without excitons, local fields, phonons or spin–orbit coupling", "program": "our DFT code", "known_error": "We have no test with 4f electrons held in the core, and in our tests on 54 other crystals with direct gaps over 1.2 eV, it missed the refractive index measured below the gap by 3% on average."}, "notes": ["If p, d or f levels of Te form a band edge, spin–orbit coupling mixes them, which can brighten a weak or forbidden transition, though not one that parity forbids, and can shrink the spread between polarisations. The 4f electrons of Pr are held in the core, so every transition from or to them is missing, and the real crystal can absorb light below these onsets. r²SCAN+rVV10 misplaces the f levels of La, so the transitions from or to them are unreliable.", "Spin–orbit coupling, which is left out, may lower the onsets.", "The onsets share the error of HSE06's gap. In our tests on six semiconductors with 4f electrons in the core, HSE06's gap was narrower than the measured one, mostly an edge of absorption, by 0.35 eV on average and by up to 0.6.", "Coordinates of k are in the reciprocal axes of the conventional cell.", "The remaining notes are on the crystal's structure and ground state.", "Pr is calculated as trivalent, with its 4f electrons held in the core, so their moment and levels are left out. Its PAW file is pslibrary's, regenerated with an added f projector that was set by agreement with VASP.", "The ground state leaves out spin–orbit coupling, which may narrow its gap.", "The gap in r²SCAN+rVV10 is typically 20 to 30% too narrow, by our tests."], "values": {"refractive_index_at_long_wavelengths": 2.43, "electronic_permittivity": 5.91, "refractive_index_at_589_nm": 2.72, "refractive_index_at_589_nm_by_polarisation": {"perpendicular to the ab plane": 2.54, "along b": 2.81, "along a": 2.81}, "birefringence_at_long_wavelengths": 0.152, "birefringence_at_589_nm": 0.264, "abbe_number": null, "onset_of_direct_absorption_at_1_per_μm_eV": 2.71, "onset_above_band_gap_eV": 0.57, "onset_of_direct_absorption_at_10_per_μm_eV": 2.82, "direct_absorption_at_589_nm_per_μm": 0, "efficiency_of_an_ideal_solar_cell_0.5_μm_thick_by_direct_absorption_percent": 6.7}, "structure": {"cell": {"a": 8.119, "b": 14.063, "c": 8.852, "beta": 107.8}, "sites": [["Rb", "2a", 0, 0, 0], ["Rb", "4g", 0, 0.3329, 0], ["La", "4h", 0, 0.1666, 0.5], ["Pr", "2d", 0, 0.5, 0.5], ["Te", "4i", 0.239, 0, 0.7101], ["Te", "8j", 0.2355, 0.3344, 0.7099]], "relaxed_in": "r²SCAN+rVV10", "starting_structure": "a calculated one from the Alexandria database"}, "ground_state": {"method": "r²SCAN+rVV10", "program": "our DFT code", "energy_above_hull_meV_per_atom": 0, "magnetic_order_without_4f_moments": "none"}, "notes_on_the_results": {"notes": ["Every transition is moved up by 0.37 eV, which makes the least direct gap 2.55 eV, as in HSE06. The band gap in HSE06 is 2.13 eV, and without phonons nothing is absorbed between the two.", "The transition across r²SCAN+rVV10's least direct gap, at a point near k = (0.03, 0.89, −0.03), is forbidden or nearly so: its Kane energy 2|p|²/m is under 0.01 eV. The first transition at that point whose mean Kane energy is 1 eV or more lies 0.23 eV higher.", "Some polarisation reaches 1 per μm at 2.70 eV, and at 2.79 eV all of them do, a spread of 0.09 eV. The first polarisation lies along a and the last perpendicular to the ab plane, 90° apart.", "Up to 10 eV, the mean ε₂, smoothed by 0.1 eV, has peaks of 9.3 at 3.2 eV and 8.9 at 5.7 eV.", "The mean index rises by 0.3865 from 656 to 486 nm, for an Abbe number of 4.5, which doesn't count, since the crystal absorbs at or near those wavelengths.", "Sunlight (AM1.5G) offers 11.8 mA/cm² above the band gap of 2.13 eV, of which a film 500 nm thick on a mirror, with no reflection at its front, absorbs 4.0 by direct transitions. With only the radiative loss of a perfect absorber with that gap, a film's efficiency would be 6.7%. With so indirect a gap a real film also absorbs with a phonon's help, as silicon does, and could be far more efficient."]}, "run_times": {"this_property": ["Our DFT code, HSE06 single point with band energies (12 atoms, 3×3×3 k-mesh, bands at 8 k-points): 6.7 min on 16 vCPUs (Intel Xeon).", "Our DFT code, r²SCAN+rVV10 single point with independent-particle optics (12 atoms, 36 k-points, 188 bands, k·p interpolation between the k-points): 2.8 min on 4 vCPUs (Intel Xeon).", "Our DFT code, r²SCAN+rVV10 single point with independent-particle optics (12 atoms, 36 k-points, 1 k-point for the optics, 56 empty bands): 73 s on 4 vCPUs (Intel Xeon).", "Together these used 2.1 vCPU-hours."]}}